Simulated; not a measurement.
{"formula": "FePd8Ag2", "space_group": "C2/m", "property": "orbital make-up of the electronic states", "method": {"name": "r²SCAN, with Löwdin's projections of the states", "program": "our DFT code", "known_error": "In our tests on 61 crystals, our DFT code and VASP agreed within 0.05 eV on a centre and 1 point on a share nine times in ten, but another choice of orbitals often changes a share by 10 to 60% of itself, and typically moves a centre by 0.1 eV, or by 0.3 for an early metal's d and 0.7 for a metal's p."}, "notes": ["Our DFT code projects the states on free atoms' orbitals, made orthogonal by Löwdin's method, and our own script averages over energy, so counts and shares are approximate.", "A shell's centre is the mean energy of the middle 80% of its filled states, over all its element's atoms, and its marks are the means around their 10% and 90% points. Its count includes its share of the bonds, so a formally empty shell has one too.", "Energies are from the Fermi level, and states are counted down to −12 eV. A shell may have gaps between its marks, so its centre is a mean and needn't be a level. Weight in a distant band can pull a mark far out, and the centre too.", "Densities of states are of both spins, and are converged to about 5%, except beside narrow peaks and in dips. Those at the Fermi level are averaged over about 0.1 eV, so beside a steep edge they take in its tail.", "The rest of the states lies in shells that aren't named, such as most elements' outer s, or in no orbital, as between the atoms. Most metals' empty p shells aren't projected on, so their neighbours' counts and shares take in part of that weight.", "The remaining notes are on the crystal's structure and ground state.", "r²SCAN puts the magnetic metals Cr, Fe and Co too low in energy beside many of their compounds, so one that has been made can seem unstable, most of all where that element is among its competing phases.", "r²SCAN can give a metal moments that are too large, or that the real one lacks, and can choose the wrong order."], "values": {"filled_shells": {"Fe 3d": {"electrons_per_atom": 6.3, "centre_eV": -4.14, "lower_mark_eV": -5.4, "upper_mark_eV": -1.4}, "Pd 4d": {"electrons_per_atom": 9.4, "centre_eV": -2.5, "lower_mark_eV": -4.7, "upper_mark_eV": -0.7}, "Ag 4d": {"electrons_per_atom": 9.8, "centre_eV": -4.33, "lower_mark_eV": -5.5, "upper_mark_eV": -2.1}}, "states_at_the_fermi_level_per_eV_per_atom": 0.63, "mean_states_per_eV_per_atom_in_ranges_from_the_fermi_level": {"−1.5 to 0 eV": 1.51, "−0.3 to 0 eV": 0.86, "0 to 0.3 eV": 0.54, "0 to 1.5 eV": 0.53}, "shares_at_the_fermi_level_percent": {"Pd 4d": 79, "Fe 3d": 5, "Ag 4d": 2, "the rest": 14}, "states_at_the_fermi_level_per_eV_per_atom_of_its_element": {"Fe 3d": 0.38, "Pd 4d": 0.68, "Ag 4d": 0.081}}, "structure": {"cell": {"a": 14.151, "b": 3.927, "c": 6.216, "beta": 105.46}, "sites": [["Fe", "2a", 0, 0, 0], ["Pd", "4i", 0.087, 0, 0.4411], ["Pd", "4i", 0.1776, 0, 0.9085], ["Pd", "4i", 0.369, 0, 0.8298], ["Pd", "4i", 0.4562, 0, 0.2707], ["Ag", "4i", 0.2738, 0, 0.3631]], "relaxed_in": "r²SCAN", "starting_structure": "a calculated one from the Alexandria database"}, "ground_state": {"method": "r²SCAN", "program": "our DFT code", "energy_above_hull_meV_per_atom": 17, "magnetic_order": "ferromagnetic"}, "notes_on_the_results": {"notes": ["Within 1.5 eV of the Fermi level the density of states, per eV and atom and averaged over about 0.1 eV, is highest (1.93) at −1.25 eV. Within 1.5 eV of the Fermi level it is lowest (0.28) at the upper end of that range."]}, "run_times": {"this_property": ["Our DFT code, r²SCAN single point with density of states (11 atoms, 600 k-points, 3,179-point k-mesh for the density of states, spin-polarised): 3.3 min on 16 vCPUs (AMD EPYC)."]}}